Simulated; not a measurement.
{"formula": "Rb3GeSe3", "space_group": "C2/m", "property": "effective masses", "method": {"name": "r²SCAN+rVV10 without spin–orbit coupling or phonons, as the bare bands' conductivity masses, averaged over each edge's carriers at 300 K", "program": "The DFT code and BoltzTraP2 26.3.1", "known_error": "In our tests against HSE06 with spin–orbit coupling, r²SCAN's mean masses were 8% off for the electrons of 12 semiconductors and 13% off for the holes of nine, which were mostly too light."}, "notes": ["A carrier's mass is the harmonic mean over directions.", "The distance to the next band is the least at one k-point, among the states within 0.1 eV of the edge.", "Coordinates of k are in the reciprocal axes of the conventional cell.", "The remaining notes are on the crystal's structure and ground state.", "The gap in r²SCAN+rVV10 is typically 20 to 30% too narrow, by our tests."], "structure": {"cell": {"a": 9.294, "b": 13.208, "c": 8.609, "beta": 115.82}, "sites": [["Rb", "4e", 0.25, 0.25, 0], ["Rb", "4h", 0, 0.1645, 0.5], ["Rb", "4i", 0.2837, 0, 0.3185], ["Ge", "4i", 0.3863, 0, 0.8517], ["Se", "4i", 0.1372, 0, 0.8674], ["Se", "8j", 0.0959, 0.3534, 0.2972]], "relaxed_in": "r²SCAN+rVV10", "starting_structure": "a calculated one, made by putting other elements into a structure from the Materials Project or the Crystallography Open Database and relaxing it with the learned potential PET-OMat"}, "values": {"electron_mass_mₑ": 0.67, "electron_masses_by_direction_mₑ": {"at 8° from c": 0.51, "along b": 0.68, "at 8° from the normal to the bc plane": 0.96}, "electron_density_of_states_mass_mₑ": 1.0, "effective_density_of_conduction_states_at_300_K_per_cm3": 2.7e+19, "conduction_bottom_at": "near k = (0.35, 0, 0.33)", "distance_to_the_next_conduction_band_eV": 1.03, "hole_mass_mₑ": 1.4, "hole_masses_by_direction_mₑ": {"at 2° from the normal to the ab plane": 0.86, "along b": 1.4, "at 2° from a": 4.2}, "hole_density_of_states_mass_mₑ": 2.2, "effective_density_of_valence_states_at_300_K_per_cm3": 8.2e+19, "valence_top_at": "near k = (0.31, 1, −0.09)", "distance_to_the_next_valence_band_eV": 0.09}, "ground_state": {"method": "r²SCAN+rVV10", "program": "dft", "energy_above_hull_meV_per_atom": 0, "magnetic_order": "none"}, "run_times": {"this_property": ["r²SCAN+rVV10 single point with band energies, 5 runs (14 atoms, 3×3×3 k-mesh): from 15 s (bands at 39 k-points) to 58 s (bands at 320 k-points) on 16 vCPUs (Intel Xeon), summing to 3.5 min.", "r²SCAN+rVV10 single point with band energies (14 atoms, 3×3×3 k-mesh, bands at 2 k-points): 23 s on 4 vCPUs (Intel Xeon).", "BoltzTraP2, band interpolation and Boltzmann transport (14 atoms, 4 bands, 509 irreducible k-points): 4 s on 4 vCPUs (AMD EPYC).", "Together these used 58 vCPU-minutes."]}}